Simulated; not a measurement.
{"step": "Zn(C2H5)2* → Zn(C2H5)* + C2H5*", "covered_by": "Me-amd*, 4 in the cell, or 2.5 a nm²", "abbreviations": {"Me-amd": "N,N'-dimethylacetamidinate, C4H9N2"}, "face": "Rh(111)", "about": "Part of a network of reactions for the thermal atomic layer deposition of Rh on itself. The slab was cut from the crystal at rev-vdW-DF2's lattice (a = 3.811 Å), and is 6.6 Å thick, with its lowest 50% of atoms held. In rev-vdW-DF2's tests of this slab with Cl, CO and an adatom, a finer k-mesh than the energies' moved an energy of adsorption by up to 0.01 eV (0.6%), a wider cell (where the site was the same) by 0.04 eV (2.1%), and more held layers by 0.06 eV (3.0%), where the percentages are of those energies' mean size. The clean slab has no moment in rev-vdW-DF2, but r²SCAN+rVV10 has a magnetic state that is 3 meV an atom lower, which isn't used.", "method": "Plane-wave PAW DFT in our DFT code. rev-vdW-DF2 made the structures and vibrations, from starts that learned potentials proposed, and r²SCAN+rVV10, optB88-vdW and RPBE are single points on those structures. optB88-vdW is close kin to rev-vdW-DF2, so their agreement shows little. RPBE has no dispersion, so it binds large fragments too weakly, to the slab and to each other. A star marks what is adsorbed. Energies are electronic, with no zero-point energy unless they say so. PET-MAD ran with D3 dispersion. The slab is Rh100, with its lowest 50 atoms held, in a cell of 1.57 nm² by 25 Å, with a dipole correction. Its k-mesh is 2×2 shifted for structures and 3×3 for energies, which are extrapolated from a Gaussian smearing of 0.2 eV. Each energy had a search for lower electronic states. rev-vdW-DF2's also tested for a magnet, and the other methods have spin only where it found one. In a bond or a structure the slab's atoms are marked (s) and the layer's (l), and z is from the slab's highest atom under the layer alone. Atoms count as bonded within 1.22 times the sum of their covalent radii plus 0.1 Å, and hollows of different stacking aren't told apart. Wavenumbers are with the slab held still, so by the reduced mass the stretch of a bond to one of its atoms is too low, by up to about half where that atom is much the lighter. The layer is held still too, so the stretch of a heavy atom's bond to one of its light atoms can be several times too low. The layer's copies are spectators, and whatever the equation names is added to them. Every structure has that same count, which stay whole on the slab but are arranged anew, and its energy is taken against the layer alone, as its own search arranged it, which needn't be the lowest way. What is added can squeeze the spectators into the rest of a small cell, which can cost more than on a wide face at this coverage. Only a metal atom that is added, bare or in a complex, may bond to spectators, and not if one of its ligands is their like. Any other bond to one counts as another species, and so as another step. Whether such a layer would form, or last at a process's temperature, isn't tested here. Each reactant and product is at its lowest found, in a cell of its own with the whole layer. But Zn(C2H5)2* was sought by landing the free molecule, so a lower form may lie behind a barrier. A path may pass through such a form, and the values still count from the given one.", "the_layer_alone_in_rev-vdW-DF2": {"copies_by_their_bonds": {"N to 1 Rh (×2)": 4}}, "search": "The learned potential PET-MAD began 18 scans and 40 guesses with the bonds half made, tried tops in 80 further arrangements of the spectators, and refined the lowest. DFT tried 1 of its lowest paths, and a lower one may exist. Moves between sites, of the spectators too, are taken to be faster than the step.", "known_errors": ["Against 15 barriers of small molecules on Ru, Rh, Ir and NiAl, derived from measurements (three are those of functionals that match molecular beams, one of them RPBE), the mean absolute error was 0.41 eV (46% of the mean size) in rev-vdW-DF2, 0.50 (55%) in r²SCAN+rVV10, 0.35 (39%) in optB88-vdW and 0.16 (18%) in RPBE. On average rev-vdW-DF2 put the 7 from the gas 0.56 eV (77%) too low, the 5 splittings on the surface 0.29 eV (31%) too low and the 3 recombinations 0.28 eV (22%) too high. In rev-vdW-DF2, 29 differences between them of over 0.2 eV (0.87 on average) were 58% off, and 86% had the right sign. So rev-vdW-DF2 missed our pass mark (0.2 eV and 25%, with differences under 50% off and 85% right in sign). RPBE met it. Trends between faces are barely tested. No measured case had a halogen, a precursor or a large ligand, or was on Mo or a silicide.", "In all 26 whole reactions that were checked against tabulated enthalpies (of metal halides, carbonyls and RuO₄), all four methods put the way from the gaseous precursor to the film too far uphill, by a mean 1.6 to 1.9 eV a molecule (47% to 57% of the mean size). Their spread doesn't show this error, and how it's shared among the steps is unknown.", "That check is of clean faces. Among spectators only two values were checked, water's binding among O on Ru and CO's barrier to burning among O on Rh (with 0.44 of a layer, against the measured 0.5), and the mean absolute error was 0.18 eV (20% of the mean size) in rev-vdW-DF2, 0.33 (37%) in r²SCAN+rVV10, 0.18 (21%) in optB88-vdW and 0.27 (30%) in RPBE. These are too few for a pass.", "A lower arrangement may exist. A fragment that is no step's reactant has seldom had such a start.", "Of 161 random states and tops on covered faces, a search twice as long from another seed found one lower by over 0.1 eV for 29 (18%), by 1.12 eV at most, and only a higher one for 25. It found one for 1 of the 2 that had none.", "In 14 random cases with no spin in the narrower cells, VASP's r²SCAN+rVV10 gave the saddles' heights over their two ends within 0.008 eV of this program's on average (1.0% of their mean size), and 0.04 eV at worst."], "outcome": "The top is a saddle that was converged on DFT's forces, with a negative curvature along its mode. DFT relaxations from its two sides gave the structures before and after it. Those could stop at 0.05 eV/Å, so either may be a shelf and no true minimum. The Zn–C distance is already 2.75 Å in the minimum before this saddle, which is past what counts as a bond. ", "entrance": "PET-MAD pressed the molecule through the layer onto the slab and lifted it off in several ways, and DFT relaxed only the highest point of the lowest one or two, with the height of its centre held and springs that keep its bonds from stretching far, which can raise it. A point whose layer then moved by over 0.8 Å is passed over, so the easiest way in may be lower. It lay 4.9 Å from the slab, and at -0.19 eV against the free molecule in rev-vdW-DF2. So no clear barrier over the gas was seen, but the potential may hide one further in. The layer moved by up to 0.4 Å in that relaxation, so a point further in may lie higher.", "in_rev-vdW-DF2": {"apart": {"Zn(C2H5)2*": "Zn to 3 Rh", "C2H5*": "C to 1 Rh"}, "along_the_path": {"before": {"eV_against_the_top_on_the_structures_mesh": -0.03, "parting_Zn1–C2_Å": 2.75, "bonded": "Zn to 3 Rh; C to 1 Rh"}, "top": {"eV_against_the_top_on_the_structures_mesh": 0.0, "parting_Zn1–C2_Å": 2.8, "bonded": "Zn to 3 Rh; C to 1 Rh"}, "after": {"eV_against_the_top_on_the_structures_mesh": -0.05, "parting_Zn1–C2_Å": 2.83, "bonded": "Zn to 3 Rh; C to 1 Rh"}}, "at_the_top": {"bonds_to_the_slab_Å": {"Zn1–Rh(s)": [2.48, 2.67, 2.69], "C2–Rh(s)": [2.12]}, "own_bonds_Å": {"C2–C5": 1.52, "Zn1–C9": 1.99, "C9–C12": 1.53}, "bader_charge_e": 0.04, "bader_charges_e": {"Zn1": 0.61, "C2": -0.14, "C5": 0.01, "C9": -0.26, "C12": 0.04}, "work_function_eV": {"the_layer_alone": 3.09, "with_it": 3.22}, "wavenumbers_cm-1": "48 71 83 89 113 129 150 157 202 233 241 250 253 413 471 602 622 871 901 929 935 998 1006 1134 1144 1170 1215 1346 1350 1357 1379 1406 1414 1444 1451 2597 2797 2854 2896 2916 2931 2954 2958 2970 3001", "to_the_nearest_spectators_Å": ["H6–C(l) 2.63", "Zn1–N(l) 2.77", "H4–C(l) 2.92"], "structure_Å": "Zn1 0.00 0.00 2.03; C2 2.67 -0.84 1.99; H3 2.31 -0.03 2.65; H4 3.77 -0.58 1.87; C5 2.57 -2.19 2.67; H6 3.07 -2.99 2.07; H7 1.53 -2.51 2.83; H8 3.09 -2.18 3.66; C9 -0.39 -0.38 3.95; H10 -1.39 0.04 4.16; H11 -0.51 -1.48 3.96; C12 0.60 0.04 5.03; H13 0.65 1.14 5.14; H14 0.33 -0.36 6.03; H15 1.63 -0.31 4.82; Rh(s) -1.03 -0.56 -0.15; Rh(s) 1.74 -0.60 0.10; Rh(s) 0.39 1.81 0.08; C(l) 3.37 -5.48 2.85; N(l) 0.83 2.64 2.00; C(l) 6.40 -1.43 2.81"}}, "notes": ["On the clean face's lowest proposed path DFT found no saddle, as it only falls towards the products, so there is no top to compare.", "Some of the clean face's values are from a cell of another width.", "Where a top lies below the reactants or the products, the barrier is only the rise to the higher of those.", "In RPBE the reactant lies above the free molecule at this structure, so barriers and rates from that state mean little there."], "doubts": ["Some of these results are doubtful; see the notes after them."], "notes_on_the_results": {"doubts": ["On PET-MAD 6 of 56 starts of Zn(C2H5)2* broke up, so it may split where it reaches the slab, as most of those starts put it in a ready hole in the layer. Its state is only the lowest that stayed whole.", "On a rigid slab the saddle has no imaginary mode, so its lowest one is left out of the rates."]}, "run_times": ["a search for a fragment's layers with the learned potential PET-MAD (220 atoms): 6,507 s on 16 vCPUs (AMD EPYC).", "anneals by molecular dynamics, and relaxations with a learned potential, and not DFT (160 atoms): 91 s on one shared H100.", "relaxations with a learned potential, and not DFT (160 atoms): 2 s on one shared H100.", "rev-vdW-DF2 relaxation of a slab in our DFT code, 4 runs (160 atoms): 304 to 665 s each on 16 vCPUs (AMD EPYC).", "rev-vdW-DF2 single point on a slab in our DFT code, with a search for lower electronic states, 3 runs (160 to 175 atoms): 145 to 1,406 s each on 16 vCPUs (AMD EPYC, Intel Xeon).", "a search for a fragment's poses with the learned potential PET-MAD (115 atoms): 2,335 s on 16 vCPUs (AMD EPYC).", "a search for a step's saddles with the learned potential PET-MAD, 2 runs (115 to 175 atoms): 1,716 to 3,788 s each on 16 vCPUs (AMD EPYC, Intel Xeon).", "a search for a fragment's poses among spectators with the learned potential PET-MAD (175 atoms): 3,527 s on 16 vCPUs (Intel Xeon).", "rev-vdW-DF2 search for a saddle and its ends in our DFT code, with the learned potential PET-MAD choosing the steps, 2 runs (175 atoms): 1,271 to 1,772 s each on 16 vCPUs (Intel Xeon).", "r²SCAN+rVV10 single point on a slab in our DFT code, with a search for lower electronic states, 2 runs (160 to 175 atoms): 426 to 505 s each on 16 vCPUs (AMD EPYC).", "optB88-vdW single point on a slab in our DFT code, with a search for lower electronic states, 2 runs (160 to 175 atoms): 123 to 182 s each on 16 vCPUs (AMD EPYC).", "RPBE single point on a slab in our DFT code, with a search for lower electronic states, 2 runs (160 to 175 atoms): 131 to 175 s each on 16 vCPUs (AMD EPYC, Intel Xeon).", "rev-vdW-DF2 force constants of an adsorbate by finite differences in our DFT code, 3 runs (175 atoms): 1,259 to 3,523 s each on 16 vCPUs (AMD EPYC, Intel Xeon)."]}